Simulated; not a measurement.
{"formula": "Pd2Al", "space_group": "Pnma", "property": "relaxed structure and ground state", "method": {"name": "BLYP", "program": "dft", "in_general": "The crystal is relaxed with density functional theory in a plane-wave PAW code, using BLYP, a GGA functional, with spin. DFT starts from a learned potential's guess (PET-MAD or PET-OMat) where that lies near the starting structure, and from the starting structure too where the guess goes far. A few collinear magnetic orders are tried wherever a moment survives, and the relaxation keeps the starting symmetry unless such an order lowers it. All this is at 0 K, for perfectly ordered crystals, without zero-point energy, spin–orbit coupling, a Hubbard U or long-range dispersion forces."}, "structure": {"cell": {"a": 5.712, "b": 4.113, "c": 7.945}, "sites": [["Pd", "4c", 0.0386, 0.25, 0.199], ["Pd", "4c", 0.1606, 0.25, 0.5658], ["Al", "4c", 0.2135, 0.25, 0.8887]], "relaxed_in": "BLYP", "starting_structure": "a calculated one from the Materials Project", "before_relaxation": {"space_group": "Pnma", "cell": {"a": 5.42, "b": 4.072, "c": 7.813}, "sites": [["Pd", "4c", 0.0426, 0.25, 0.2118], ["Pd", "4c", 0.1658, 0.25, 0.5661], ["Al", "4c", 0.1946, 0.25, 0.8949]]}}, "values": {"volume_Å3_per_atom": 15.56, "density_g_per_cm3": 8.53, "formation_energy_eV_per_atom": -0.818, "band_gap_eV": 0.0, "magnetic_order": "none"}, "notes_on_the_results": {"notes": ["Relaxed Pd₂Al: space group Pnma, 12 atoms in the primitive cell, 15.56 Å³ per atom, 8.53 g/cm³", "Neighbours: Pd1 has 5 Al (2 at 2.61, 1 at 2.66 and 2 at 2.92 Å) and 8 Pd at 2.88 to 3.01 Å. Pd2 has 5 Al (2 at 2.58, 2 at 2.59 and 1 at 3.18 Å) and 8 Pd at 2.88 to 3.01 Å. Al has 10 Pd at 2.58 to 3.18 Å. The shortest Al–Al distance is 3.61 Å.", "Formation energy: −0.818 eV per atom, from fcc Pd (space group Fm-3m, ferromagnetic in BLYP, unlike the real metal) and fcc Al (space group Fm-3m).", "Magnetism: no moments. No lower state came from starting with parallel spins.", "Band gap (BLYP): none, so it is a metal. The density of states at the Fermi level, averaged over about 0.1 eV, is 0.42 per eV per atom."]}, "run_times": {"this_calculation": ["BLYP single point, 5 runs (12 atoms): from 12 s (48 k-points, spin-polarised) to 22 s (490 k-points) on 4 vCPUs (AMD EPYC), summing to 78 s.", "BLYP relaxation (12 atoms, 240 k-points, 7 steps): 7 s on 16 vCPUs (AMD EPYC).", "BLYP single point with band energies (12 atoms, 240 k-points, bands at 212 k-points): 34 s on 16 vCPUs (AMD EPYC).", "Together these used 16 vCPU-minutes."]}}